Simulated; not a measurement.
{"formula": "V6MnGa", "space_group": "Amm2", "property": "orbital make-up of the electronic states", "method": {"name": "r²SCAN, with Löwdin's projections of the states", "program": "our DFT code", "known_error": "In our tests on 61 crystals, our DFT code and VASP agreed within 0.05 eV on a centre and 1 point on a share nine times in ten, but another choice of orbitals often changes a share by 10 to 60% of itself, and typically moves a centre by 0.1 eV, or by 0.3 for an early metal's d and 0.7 for a metal's p."}, "notes": ["Our DFT code projects the states on free atoms' orbitals, made orthogonal by Löwdin's method, and our own script averages over energy, so counts and shares are approximate.", "A shell's centre is the mean energy of the middle 80% of its filled states, over all its element's atoms, and its marks are the means around their 10% and 90% points. Its count includes its share of the bonds, so a formally empty shell has one too.", "Energies are from the Fermi level, and states are counted down to −12 eV, or −17 for V 3d, Ga 4s and Ga 4p. A shell may have gaps between its marks, so its centre is a mean and needn't be a level. Weight in a distant band can pull a mark far out, and the centre too.", "Densities of states are of both spins, and are converged to about 5%, except beside narrow peaks and in dips. Those at the Fermi level are averaged over about 0.1 eV, so beside a steep edge they take in its tail.", "The rest of the states lies in shells that aren't named, such as most elements' outer s, or in no orbital, as between the atoms. Most metals' empty p shells aren't projected on, so their neighbours' counts and shares take in part of that weight.", "The remaining notes are on the crystal's structure and ground state.", "r²SCAN can give a metal moments that are too large, or that the real one lacks, and can choose the wrong order."], "caution": "The crystal's structure or ground state is in some doubt; see the notes after the results.", "structure": {"cell": {"a": 4.175, "b": 5.94, "c": 8.487}, "sites": [["V", "2a", 0, 0, 0], ["V", "2b", 0.5, 0, 0.2566], ["V", "4d", 0, 0.2356, 0.2541], ["V", "4e", 0.5, 0.247, 0.5073], ["Mn", "2a", 0, 0, 0.5111], ["Ga", "2b", 0.5, 0, 0.7607]], "relaxed_in": "r²SCAN", "starting_structure": "a calculated one from the Alexandria database"}, "values": {"filled_shells": {"V 3d": {"electrons_per_atom": 4.0, "centre_eV": -1.42, "lower_mark_eV": -3.2, "upper_mark_eV": -0.3}, "Mn 3d": {"electrons_per_atom": 5.8, "centre_eV": -1.99, "lower_mark_eV": -3.2, "upper_mark_eV": -0.6}, "Ga 4s": {"electrons_per_atom": 1.2, "centre_eV": -7.33, "lower_mark_eV": -8.4, "upper_mark_eV": -3.9}, "Ga 4p": {"electrons_per_atom": 2.8, "centre_eV": -2.95, "lower_mark_eV": -5.0, "upper_mark_eV": -0.8}}, "states_at_the_fermi_level_per_eV_per_atom": 0.92, "mean_states_per_eV_per_atom_in_ranges_from_the_fermi_level": {"−1.5 to 0 eV": 1.47, "−0.3 to 0 eV": 1.3, "0 to 0.3 eV": 0.71, "0 to 1.5 eV": 0.8}, "shares_at_the_fermi_level_percent": {"V 3d": 73, "Mn 3d": 9, "Ga 4p": 4, "the rest": 13}, "states_at_the_fermi_level_per_eV_per_atom_of_its_element": {"V 3d": 0.9, "Mn 3d": 0.68, "Ga 4s": 0.027, "Ga 4p": 0.29}}, "ground_state": {"method": "r²SCAN", "program": "our DFT code", "energy_above_hull_meV_per_atom": 86, "magnetic_order": "ferrimagnetic"}, "notes_on_the_results": {"notes": ["Within 1.5 eV of the Fermi level the density of states, per eV and atom and averaged over about 0.1 eV, is highest (1.84) at −0.55 eV. It stays above half of that from −2.48 to −0.03 eV, which reaches beyond those 1.5 eV. Within 1.5 eV of the Fermi level it is lowest (0.48) at +0.45 eV.", "The remaining notes are on the crystal's structure and ground state.", "Another structure of this formula, one from OQMD in space group Pm-3, lies 59 meV per atom below the crystal."]}, "run_times": {"this_property": ["Our DFT code, r²SCAN single point with density of states (8 atoms, 441 k-points, 3,136-point k-mesh for the density of states, spin-polarised): 2.0 min on 16 vCPUs (Intel Xeon)."]}}